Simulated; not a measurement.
{"formula": "Sr3Cr2ZrO9", "space_group": "C2", "property": "band gap", "method": {"name": "HSE06, without phonons or spin–orbit coupling", "program": "dft", "known_error": "In our tests on 44 magnetic insulators of 3d metals, HSE06 missed the measured gap, mostly an edge of absorption, by 0.7 eV on average, and was usually too wide."}, "notes": ["Whether the gap is direct is judged in the zone of the magnetic cell, which is twice as large as the crystal's primitive cell and folds its bands.", "The remaining notes are on the crystal's structure and ground state.", "r²SCAN+U can choose the wrong magnetic order, or give one to a crystal that really has none.", "With a U, an order of the d orbitals can distort a crystal far more than it really does."], "structure": {"cell": {"a": 9.55, "b": 5.575, "c": 6.814, "beta": 90.83}, "sites": [["Sr", "2a", 0, 0, 0], ["Sr", "4c", 0.1679, 0.4989, 0.6769], ["Cr", "4c", 0.165, 0.4966, 0.1582], ["Zr", "2b", 0, 0.9994, 0.5], ["O", "2a", 0, 0.5065, 0], ["O", "4c", 0.0832, 0.2541, 0.32], ["O", "4c", 0.0843, 0.7364, 0.3225], ["O", "4c", 0.1781, 0.0008, 0.6751], ["O", "4c", 0.2484, 0.262, 0.0014]], "relaxed_in": "r²SCAN+U (U = 1 eV on Cr)", "starting_structure": "a calculated one from the Alexandria database"}, "values": {"band_gap_eV": 2.44, "gap_type": "direct", "least_direct_gap_eV": 2.44, "sizes_of_the_largest_moments_within_atomic_spheres_μB": {"Cr": 1.65}}, "ground_state": {"method": "r²SCAN+U", "program": "dft", "energy_above_hull_meV_per_atom": 32, "band_gap_eV": 0.8, "magnetic_order": "antiferromagnetic"}, "notes_on_the_results": {"notes": ["The remaining notes are on the crystal's structure and ground state.", "The crystal's relaxation began in space group P-3m1 with 15 atoms in the primitive cell, and didn't keep that symmetry."]}, "run_times": {"this_property": ["HSE06 single point with band energies (30 atoms, 24 k-points, bands at 8 k-points, spin-polarised): 2.9 min on 16 vCPUs (AMD EPYC)."]}}